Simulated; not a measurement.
{"film": "amorphous In–Ga oxide (In:Ga = 3:1)", "defect": "one added H", "series": "Added H atoms in amorphous In–Ga oxide (In:Ga = 3:1), from site to site", "method": "Plane-wave PAW DFT in our DFT code, at the one k-point (¼, ¼, ¼) and at the film's own fixed lattice. r²SCAN found the structures, with the middle of a smooth cutoff at 330 eV in the searches and then at 540 eV. HSE06, DD-PBE0 and HISS are single points at those structures, at 510 eV. DD-PBE0 has 1/ε∞ = 0.255 of exact exchange, by the film's calculated ε∞, and HISS is a double range-separated hybrid. An even number of electrons was relaxed without spin, and then tested for a lower magnetic state in r²SCAN, but in the hybrids only at saddles with a narrow gap. \"HSE06, relaxed\" is no single point, but has each structure converged again in HSE06. At each charge DFT relaxed starting structures about the site, and for a full shell that stayed there a learned potential proposed more. The lowest form at the site was taken, which needn't be the lowest in the cell. Where hops were searched, it then settled, step by step, into any lower minimum that it reaches with its electrons kept, either over less than 0.2 eV or, if that minimum is no hop away, by a way no higher than its lowest hop. Values are for the settled form unless they say otherwise. H was searched throughout one sphere, of radius 3.5 Å about an O, so its forms lie at different places. At +1 it's a hydroxyl. At −1 it was searched as H⁻ on metal, and separately as a hydroxyl beside two electrons that metals trap within 4.2 Å of the H, and a level takes the lower of those in each method unless it says otherwise. That second search mostly began by drawing two metals together as the O between them made way. It had no learned potential, hops or settling, so how fast its form arises is unknown, and charge 0 wasn't started from it. A formation energy has the Fermi level at the conduction edge, counts O from ½O₂ and H from ½H₂ at rest, and has Kumagai and Oba's correction for a charge's images. A level (q/q′) is the Fermi level at which those charges tie. Levels are counted from the same method's conduction edge in the perfect cell, with its atoms at rest, so a negative one is in the gap and a positive one in the band. That edge is at Γ, from a 2×2×2 mesh. Electrons that spread over more than a quarter of the atoms are the band's, and give no value. Atoms' shares and charges, lengths and harmonic wavenumbers are r²SCAN's. A free energy adds the ideal gas and three modes for each atom that comes or goes, and no other change in the film's vibrations or edges. To see whether the glass itself had relaxed, each full shell's form was undone, with any missing O put back in the best of up to 25 holes. A form one hop away wasn't, and may include such a gain. It's the end of one of the lowest few hops, and others may end lower. In, Ga and Zn count as bonded to O within 2.65, 2.35 and 2.5 Å, and to H within 2.45, 2.2 and 2.25. A bond to O is broken or made if it passes that by 0.15 Å on both sides. Coordinates are in Å from the O, the vacant site, the H or the middle of two H.", "film's_making": "The film is modelled by 8 cubic, periodic and stoichiometric cells of 180 atoms, with no surface and no hydrogen of their own. A learned potential cooled each from a melt, at 10 K/ps from 1,900 to 700 K, at no pressure. r²SCAN relaxed the cells to zero pressure, though a cube keeps a shear stress of about 1 GPa, and aged them: it put a vacancy (neutral, and +2) or a proton at each O, or a hydride beside each metal atom, relaxed, undid that and relaxed again, and kept any form that was over 0.04 eV lower with no O–O or metal–metal bond. A wider search can still find lower ones. A sputtered or ALD film isn't made so, and its structure may differ.", "known_errors": "At 34 sites r²SCAN's search was repeated with twice the effort and another seed. Of their 60 forms, 49 kept their energy within 0.05 eV. Seven came out lower, by up to 0.4 eV (about 30% of r²SCAN's gap), and four higher, by up to 0.75. Forms in five compositions were relaxed again in cells eight times as large, in r²SCAN at the lower cutoff and with no new search. Some bare vacancies then gave their electrons to the band, and fell by 0.4 to 1.5 eV (30% of r²SCAN's gap or more), so the small cell can hold forms that a film wouldn't. They were all three neutral ones whose filled level lay within 0.3 eV of the conduction edge, three of 13 from there to 0.7, and seven of nine at +1 within 0.6, but none of 13 deeper forms. With electrons kept at the defect, 39 levels moved by 0.05 eV (root mean square; 4% of that gap), and 81 formation energies by 0.06, but 20 others, in which more than five atoms move over 0.5 Å, by 0.18 (15%). At the same structures, 16 r²SCAN levels differed in VASP by 0.04 eV, and 40 formation energies by 0.07 (root mean squares; 3 and 5% of the gap). From each method's conduction edge, 29 levels lay on average 0.57 eV higher in r²SCAN than in the RPA with G₀W₀'s edge, and 0.40 higher in HSE06 (19 and 14% of G₀W₀'s gap). DD-PBE0's and HISS's differed from the RPA's by 2 and 5% of it (root mean squares), though their gaps are 17% wider. Those tests were made before the hydroxyl was searched at −1. With about twice the starts its energy stayed within 0.05 eV at 17 of 24 sites, fell at six, by up to 0.3 eV (about 25% of r²SCAN's gap), and rose at one, by 0.4. A site then also starts from the whole cell's other minima, which lowered about one in eight, by a median of 0.3 eV and up to 1.2. Others may be missed by as much. In cells eight times as large, 20 forms with two electrons trapped beside one H were relaxed again too. Five of the nine whose filled level lay over r²SCAN's conduction edge or within 0.3 eV of it gave them to the band, but none of 11 deeper ones. With their electrons kept, their levels moved by 0.05 eV (root mean square; 3% of r²SCAN's gap). With the hydroxyl, 13 r²SCAN levels differed in VASP by 0.02 eV (2% of the gap), and 11 lay on average 0.57 eV over the RPA's, HSE06's 0.36 over, DD-PBE0's 0.04 under and HISS's 0.06 over (19, 12, 1 and 2% of G₀W₀'s gap). The correction for images puts its whole charge at the H, which by a model of two point charges lowers its level by about 0.02 eV.", "lab_check": "We found no measured thermodynamic level or formation energy of this defect in an amorphous film, so those and their trends with composition are unchecked. r²SCAN and HSE06 make H a shallow donor in crystalline ZnO, In₂O₃ and β-Ga₂O₃, as H or muonium is observed to be, while DD-PBE0 and HISS put its (+1/−1) level 0.3 eV under β-Ga₂O₃'s conduction edge. In dense amorphous InGaZnO₄ each method makes the lowest H⁺ stabler than the lowest H⁻ up to the conduction edge, in all eight cells, and in HSE06 no neutral atom was stable at any of 58 sites, as measured carriers and muons imply. A hydroxyl beside two trapped electrons, which was searched after that check, is stabler than the cell's lowest H⁺ at the edge in one of them in DD-PBE0 and HISS, and in none in r²SCAN or HSE06. With no bar set, H⁻'s filled level there (at the 50 or so sites where it stood out from the valence band) was on average 27% shallower in HSE06 than a measured state that grows with H but may be OH's, and 3 to 6% deeper in HISS and DD-PBE0. Five of hydrogen's harmonic wavenumbers in crystalline ZnO and In₂O₃ were 5.3% from measured ones in r²SCAN (root mean square, with the stretches' anharmonicity taken out), which just misses our bar of 5%. HSE06's gap of amorphous InGaZnO₄ is 21% under measured ones, and DD-PBE0's and HISS's are 8 to 9% over.", "cell": {"atoms": "In54 Ga18 O108", "side_Å": 13.35, "film's_density_g/cm³": 6.51}, "site": "cell 3, site 144, an O that was chosen at random, apart from its cell's others", "cell's_gap_eV": {"r²SCAN": 1.28, "HSE06": 2.26, "DD-PBE0": 3.0, "HISS": 3.2, "HSE06, relaxed": 2.31}, "calculated_static_permittivity_in_the_correction": 15.0, "charges": [{"charge": "+1", "starting_structures": "50, of which 9 went to another place or bonding", "hydrogen_is": "a hydroxyl", "hydrogen": [{"nearest_O_Å": 1.007, "next_O_Å": 1.71, "between_those_O_Å": 2.68, "nearest_O's_metals": "In at 2.18 Å (5 O), In at 2.25 Å (5 O), In at 2.29 Å (6 O)", "Bader_charge_e": 0.62}], "from_the_chosen_site_Å": 3.3, "film's_change": {"furthest_move": "In by 1.46 Å", "move_over_0.5_Å": "2 In and 2 O", "bonds_broken": "4 In–O", "bonds_made": "4 In–O"}, "atoms_within_3.5_Å_xyz": "H 0.00 0.00 0.00; O -0.61 0.79 -0.13; O 0.61 -1.60 0.00; In -1.76 -0.27 -1.76; In 0.58 2.58 -0.44; O -2.41 -1.25 0.12; In -2.27 0.48 1.43; O -0.65 -0.87 2.60; Ga 0.75 -1.98 1.89; Ga 1.99 -1.77 -1.22; O 1.97 2.03 1.00; O 2.08 -0.55 2.10; In 0.65 0.86 2.97; In -1.17 -3.01 -0.30; O -1.01 1.15 -2.99; O 3.23 -0.32 -0.99; O -1.32 -2.19 -2.23; O -1.20 1.89 2.59; O 1.60 1.99 -2.28", "H's_wavenumbers_cm⁻¹": [2928, 1125, 1071], "formation_energy_eV": {"r²SCAN": -0.83, "HSE06": -0.88, "DD-PBE0": -0.56, "HISS": -0.68, "HSE06, relaxed": -0.82}, "of_which_the_images'_correction_in_r²SCAN_eV": 0.08}, {"charge": "0", "searched_without": "any start from the hydroxyl beside trapped electrons, which with one electron may be a form too, and the lowest", "starting_structures": "2, of which 2 gave electrons to the conduction band", "no_form": "r²SCAN found none here, and the hybrids weren't tried."}, {"charge": "−1", "searched_as": "H⁻ on metal", "starting_structures": "45, of which 2 went to another place or bonding and 9 gave electrons to the conduction band", "hydrogen_is": "H on metal", "hydrogen": [{"nearest_O_Å": 2.518, "its_metals": "In at 1.89 Å (5 O), In at 2.04 Å (5 O)", "Bader_charge_e": -0.46}], "from_the_chosen_site_Å": 2.64, "film's_change": {"furthest_move": "In by 0.70 Å", "move_over_0.5_Å": "1 In", "bonds_broken": "1 In–O", "bonds_made": "1 In–O"}, "atoms_within_3.5_Å_xyz": "H 0.00 0.00 0.00; In -1.42 -1.19 0.38; In 1.31 1.55 -0.24; O 0.41 1.16 -2.20; O 1.64 1.02 1.85; Ga -1.40 0.71 -2.26; O -0.21 -1.99 1.94; O -2.59 -0.10 -1.10; O 2.17 -1.82 0.01; O -0.34 2.81 -0.05; O -0.64 -2.31 -1.52; O -2.43 0.16 1.74; Ga 1.09 -2.75 -1.16; In 0.69 -0.51 3.25; O 3.37 0.78 -0.46", "H's_wavenumbers_cm⁻¹": [1410, 754, 646], "highest_filled_Kohn–Sham_level_with_over_8%_on_H,_where_near_or_over_the_valence_edge_eV": {"r²SCAN": -0.93, "HSE06": -1.69, "DD-PBE0": -2.41, "HISS": -2.46, "HSE06, relaxed": -1.75}, "formation_energy_eV": {"r²SCAN": 1.39, "HSE06": 1.32, "DD-PBE0": 0.99, "HISS": 0.94, "HSE06, relaxed": 1.28}, "of_which_the_images'_correction_in_r²SCAN_eV": 0.09, "to_add_for_a_free_energy_eV": {"for its H, against 0.05 bar of H₂": {"100 °C": 0.29, "250 °C": 0.41}}}, {"charge": "−1", "searched_as": "a hydroxyl beside two trapped electrons", "starting_structures": "100, of which 56 gave electrons to the conduction band, 4 went to another place or bonding and 11 trapped their charge elsewhere in the film", "hydrogen_is": "a hydroxyl", "hydrogen": [{"nearest_O_Å": 1.002, "next_O_Å": 1.61, "between_those_O_Å": 2.61, "nearest_O's_metals": "In at 2.14 Å (5 O), In at 2.21 Å (5 O), In at 2.54 Å (6 O)", "Bader_charge_e": 0.6}], "trapped_electrons": {"of_the_highest_filled_level": "In with 3 O has 30% (and gains 0.87 e), In with 5 O has 9% (and gains 0.20 e)", "closest_of_those_metals": "In–In at 2.77 Å, against 3.09 in the perfect film"}, "from_the_chosen_site_Å": 2.63, "film's_change": {"furthest_move": "O by 1.02 Å", "move_over_0.5_Å": "4 O and 2 In", "bonds_broken": "4 In–O", "bonds_made": "4 In–O"}, "atoms_within_3.5_Å_xyz": "H 0.00 0.00 0.00; O -0.74 0.63 -0.22; O 1.10 -1.17 0.18; In -0.68 -2.24 -0.71; In 0.37 2.18 -1.19; O -0.36 -0.96 -2.34; O -1.70 -1.70 0.96; In -2.13 0.32 1.47; In 2.58 -0.47 -1.19; Ga 1.61 -1.39 1.94; O 1.20 2.48 0.89; In -2.20 -0.10 -2.17; O 1.82 1.24 -2.35; O 0.30 -1.40 3.19", "H's_wavenumbers_cm⁻¹": [2953, 1261, 1006], "trapped_electrons'_Kohn–Sham_level_eV": {"r²SCAN": -0.28, "HSE06": -0.82, "DD-PBE0": -1.51, "HISS": -1.34, "HSE06, relaxed": -0.93}, "formation_energy_eV": {"r²SCAN": 0.93, "HSE06": 0.66, "DD-PBE0": 0.34, "HISS": 0.33, "HSE06, relaxed": 0.62}, "of_which_the_images'_correction_in_r²SCAN_eV": 0.06, "relaxed_at_+1,_in_r²SCAN_at_the_lower_cutoff": {"over_the_form_given_at_+1_eV": 0.89, "film's_furthest_atom_from_its_first_place_Å": 0.68}}], "level_(+1/−1)_from_the_conduction_edge_eV": {"r²SCAN": 0.88, "HSE06": 0.77, "DD-PBE0": 0.45, "HISS": 0.51, "HSE06, relaxed": 0.72}, "that_level_with_each_form_at_−1_eV": {"searched as H⁻ on metal": {"r²SCAN": 1.11, "HSE06": 1.1, "DD-PBE0": 0.78, "HISS": 0.81, "HSE06, relaxed": 1.05}, "searched as a hydroxyl beside two trapped electrons": {"r²SCAN": 0.88, "HSE06": 0.77, "DD-PBE0": 0.45, "HISS": 0.51, "HSE06, relaxed": 0.72}}, "stable_charge_at_the_conduction_edge,_before_any_hop": {"r²SCAN": "+1", "HSE06": "+1", "DD-PBE0": "+1", "HISS": "+1", "HSE06, relaxed": "+1"}, "those_methods_agree_on_it": true, "notes": ["At charge +1, the film doesn't go back once the defect is undone, but in r²SCAN stays 0.12 eV over where it began.", "In the second form at −1, in r²SCAN, the highest filled level lies over the conduction edge or within 0.3 eV of it, so in a larger cell the band may take its electrons.", "In the second form at −1, a start whose charge was trapped further off, and so doesn't count as this defect's, lay 0.1 eV lower in the search."], "note_on_the_runs": "A run of rough relaxations has up to four, with the time of all and the steps of the longest.", "run_times": ["rough r²SCAN relaxations of a search, in our DFT code, 28 runs (180 to 181 atoms): 38 to 676 s each on 8 vCPUs (AMD EPYC, Intel Xeon).", "relaxations with a learned potential, and not DFT, 2 runs (181 atoms): 8 to 10 s each on one shared H100.", "rough r²SCAN relaxations of a search, in our DFT code, 30 runs (180 to 181 atoms): 116 to 2,584 s each on 4 vCPUs (AMD EPYC, Intel Xeon).", "r²SCAN relaxation and single point, in our DFT code, 5 runs (180 to 181 atoms): 233 to 779 s each on 8 vCPUs (AMD EPYC, Intel Xeon).", "single points in HSE06, DD-PBE0, HISS, with the search for lower states, in our DFT code, 3 runs (181 atoms): 41 to 77 s each on one H100.", "HSE06 relaxation and single point, in our DFT code, 3 runs (181 atoms): 25 to 26 s each on one H100.", "r²SCAN force constants by finite differences, in our DFT code, 3 runs (181 atoms): 206 to 822 s each on 8 vCPUs (AMD EPYC, Intel Xeon).", "the molecule H₂ in each method, in our DFT code (2 atoms): 44 s on one H200.", "single points in HSE06, DD-PBE0, HISS, with the search for lower states, in our DFT code (180 atoms): 824 s on 16 vCPUs (AMD EPYC).", "HSE06 relaxation and single point, in our DFT code (180 atoms): 433 s on 16 vCPUs (AMD EPYC).", "single points in r²SCAN, HSE06, DD-PBE0, HISS, with the search for lower states, in our DFT code (180 atoms): 4,662 s on 32 vCPUs (Intel Xeon).", "single points in HSE06, with the search for lower states, in our DFT code (180 atoms): 46 s on one H100."]}